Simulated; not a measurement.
{"formula": "C7H7N2O8Pr", "space_group": "P-1", "property": "band gap under pressure", "method": {"name": "r²SCAN+rVV10, from cells of slightly less and more volume with the shape and atoms relaxed, at 0 K", "program": "our DFT code", "known_error": "In our tests of r²SCAN on nine mostly stiff crystals without moments, the gap's dE/d ln V was on average 1.0 eV from the measured one and its dE/dP 7 meV per GPa, though a soft crystal's error per GPa can be many times that; none of those tests used our PAW files with 4f in the core."}, "notes": ["Its molecules, chains or layers are only weakly bound to one another, so the modulus, and any slope per GPa, is rough.", "With 4f held in the core, the band edges are those of the other electrons, and the real crystal may have a 4f level between them.", "The remaining notes are on the crystal's structure and ground state.", "Pr is calculated as trivalent, with its 4f electrons held in the core, so their moment and levels are left out. Its PAW file is pslibrary's, regenerated with an added f projector that was set by agreement with VASP.", "Pr's filled 4f level can really lie above the anions' bands, and narrow the gap greatly.", "The gap in r²SCAN+rVV10 is usually too narrow, unless a real 4f level lies inside it."], "caution": "Some of these results are doubtful; see the notes after them.", "values": {"gap_slope_with_pressure_meV_per_GPa": 31.6, "gap_slope_with_log_volume_eV": -0.81, "least_direct_gap_slope_with_log_volume_eV": -0.8, "hydrostatic_bulk_modulus_GPa": 25.7}, "structure": {"cell": {"a": 7.819, "b": 8.597, "c": 8.669, "alpha": 115.4, "beta": 100.06, "gamma": 97.36}, "sites": [["Pr", "2i", 0.1612, 0.4187, 0.1772], ["C", "2i", 0.0723, 0.9945, 0.0711], ["C", "2i", 0.1093, 0.3452, 0.7518], ["C", "2i", 0.2275, 0.2208, 0.7466], ["C", "2i", 0.243, 0.0894, 0.5891], ["C", "2i", 0.4189, 0.1297, 0.9016], ["C", "2i", 0.4337, -0.0032, 0.7436], ["C", "2i", 0.4407, 0.5246, 0.5658], ["O", "2i", 0.0074, 0.3245, 0.6136], ["O", "2i", 0.0563, 0.849, 0.0755], ["O", "2i", 0.0783, 0.7033, 0.713], ["O", "2i", 0.1142, 0.467, 0.9035], ["O", "2i", 0.1927, 0.1301, 0.171], ["O", "2i", 0.2827, 0.5251, 0.5035], ["O", "2i", 0.3004, 0.7264, 0.2503], ["O", "2i", 0.4907, 0.4394, 0.2783], ["N", "2i", 0.3128, 0.2386, 0.903], ["N", "2i", 0.344, 0.9756, 0.5883], ["H", "2i", 0.0231, 0.7168, 0.6106], ["H", "2i", 0.1606, 0.6299, 0.6638], ["H", "2i", 0.1723, 0.075, 0.4624], ["H", "2i", 0.2278, 0.7744, 0.1853], ["H", "2i", 0.3243, 0.8138, 0.3773], ["H", "2i", 0.4935, 0.1501, 0.0289], ["H", "2i", 0.4787, 0.0915, 0.2567]], "relaxed_in": "r²SCAN+rVV10", "starting_structure": "a measured one from the Crystallography Open Database"}, "ground_state": {"method": "r²SCAN+rVV10", "program": "our DFT code", "energy_above_hull_meV_per_atom": 147, "band_gap_eV": 3.15, "magnetic_order_without_4f_moments": "none"}, "notes_on_the_results": {"notes": ["With 2% less and more volume (steps of 0.02 in ln V), and the shape and atoms relaxed, the pressure changes by +0.54 and −0.49 GPa, which is a bulk modulus of 25.7 GPa. Each 1% of volume changes a by 0.66%, b by 0.14% and c by 0.22%, and the angles too.", "The r²SCAN+rVV10 gap changes by +16 meV when squeezed and by −17 meV when stretched, so dE/d ln V is −0.81 eV and dE/dP is 31.6 meV per GPa.", "The least direct gap changes by +15 meV when squeezed and by −17 meV when stretched, so its dE/d ln V is −0.80 eV and its dE/dP is 31.3 meV per GPa.", "A slope of under 1 eV in the volume is within the method's error, so even its sign is unsure."]}, "run_times": {"this_property": ["Our DFT code, r²SCAN+rVV10 relaxation in a fixed cell, 11 runs (50 atoms, 96 k-points): from 31 s (1 step) to 2.1 min (9 steps) on 16 vCPUs (AMD EPYC), summing to 15 min.", "Our DFT code, r²SCAN+rVV10 single point with band energies, 3 runs (50 atoms, 3×3×3 k-mesh, bands at 53 k-points): 19 to 21 s each on 16 vCPUs (AMD EPYC), summing to 61 s.", "Together these used 4.4 vCPU-hours."]}}